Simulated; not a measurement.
{"formula": "La3Pd4Zn4", "space_group": "Immm", "property": "optical response and colour of a metal", "method": {"name": "r²SCAN", "program": "dft", "known_error": "In our tests on 21 metals, its reflectance near 633 nm missed the measured one by 4 percentage points in the median, but by 19 to 28 in copper, TiN and AuAl₂, and in an earlier test by 38 in VN."}, "notes": ["The spectrum is that of independent particles, without local fields or spin–orbit coupling. The free electrons' damping isn't calculated, but taken as 0.1 eV. The transitions between bands are smeared by 0.1 eV, and their lifetimes, which would smooth peaks and dips, are left out.", "A reflectance is a flat surface's at normal incidence, and the colour is that of its mirror reflection in daylight. They and ε are means over polarisations. The film is free-standing and has that mean ε, and the sunlight is AM1.5G. The sphere is far smaller than the wavelength, and a value for a range is a mean over photon energy. The dip is the lowest clear local minimum from 390 to 750 nm, and its place is only rough.", "r²SCAN misplaces the f levels of La, so the transitions from or to them are unreliable.", "The lowest plasmon is taken as the first energy at which ε₁ rises through zero with an ε₂ under 2, or under 5 if that zero is sharp. The strongest peak of energy loss can lie far higher. Over 8 eV ε₁ often grazes zero, so the plasmon can be many eV wide, and another zero could have counted. Its energy hasn't been tested against measurement."], "structure": {"cell": {"a": 4.197, "b": 7.426, "c": 14.445}, "sites": [["La", "2a", 0, 0, 0], ["La", "4j", 0.5, 0, 0.3697], ["Pd", "4h", 0, 0.1981, 0.5], ["Pd", "4i", 0, 0, 0.2163], ["Zn", "8l", 0, 0.3103, 0.3272]], "relaxed_in": "r²SCAN", "starting_structure": "a calculated one from the Materials Project"}, "values": {"unscreened_plasma_energy_of_free_electrons_eV": 3.69, "least_unscreened_plasma_energy_over_polarisations_eV": 2.94, "polarisation_of_plasmon_and_onset": "along a", "lowest_plasmon_eV": 11.9, "interband_onset_eV": null, "reflectance_percent": {"450 nm": 45, "550 nm": 52, "633 nm": 61, "650 nm": 61}, "permittivity_at_633_nm": {"ε1": -7.3, "ε2": 15}, "dip_in_reflectance": {"wavelength_nm": 450, "reflectance_percent": 44}, "interband_ε2": {"0.5 eV": 84, "0.75 eV": 63, "1 eV": 46, "1.25 eV": 27, "1.5 eV": 22, "2 eV": 14, "3 eV": 12, "5 eV": 6.1}, "plasmonic_quality_−ε1/ε2_at_633_nm": 0.49, "colour_CIELAB": {"L*": 78, "a*": 2, "b*": 8, "C*": 9}, "sunlight_absorbed_by_an_opaque_piece_percent": 38, "daylight_through_a_10_nm_film_percent": 33, "width_of_hyperbolic_range_eV": 0.0, "absorption_of_a_small_sphere_in_water_um2_per_um3": {"400 to 700 nm": 21, "700 to 1350 nm": 5.1}, "mean_interband_ε2_from_800_to_2500_nm": 46}, "ground_state": {"method": "r²SCAN", "program": "dft", "energy_above_hull_meV_per_atom": 0, "magnetic_order": "none"}, "notes_on_the_results": {"notes": ["The free electrons' plasma energy is 3.69 eV (4.4 along a, 3.6 along b and 2.9 along c). The plasmon is given for light polarised along a, where the crystal conducts best. That polarisation's ε₁ first rises through zero at 2.82 eV, but with an ε₂ of 10 that is too damped to count as a plasmon. The lowest zero that is sharp, or has little loss, is the plasmon at 11.90 eV.", "For light polarised along a, the ε₂ of the transitions between bands is already over 1 at 0.3 eV, the lowest energy that is looked at, so no onset is given. A clear window, in which it stays under 1 just above the plasmon, is looked for only where the plasmon lies under 5 eV.", "At 633 nm, depending on the polarisation, it reflects 66% along a, 58% along b and 58% along c, a contrast of 8 points.", "The absorption of a small sphere of it in water has no strong, clear peak between 0.5 and 5 eV, but rises to 81 μm² per μm³ by 5 eV. The sphere's plasmon needs ε₁ near −3.5 and a small ε₂.", "From 2.83 eV to 3.29 eV, ε₁ is negative for one polarisation and positive for another, and that is the widest of several such stretches. But to count as hyperbolic it has to be larger in size than ε₂ in both, and no such range is 0.05 eV wide. Within that stretch it comes nearest at 2.96 eV, where ε is 0.55 + 11i along a, −0.58 + 10i along b and −1.1 + 14i along c."]}, "run_times": {"this_property": ["r²SCAN single point with independent-particle optics (11 atoms, 288 k-points, 121 empty bands): 46 min on 4 vCPUs (AMD EPYC)."]}}